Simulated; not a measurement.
{"formula": "LiMg4Os2H13", "space_group": "P6_3/mmc", "property": "orbital make-up of the electronic states", "method": {"name": "r²SCAN, with Löwdin's projections of the states", "program": "our DFT code", "known_error": "In our tests on 61 crystals, our DFT code and VASP agreed within 0.05 eV on a centre and 1 point on a share nine times in ten, but another choice of orbitals often changes a share by 10 to 60% of itself, and typically moves a centre by 0.1 eV, or by 0.3 for an early metal's d and 0.7 for a metal's p."}, "notes": ["Our DFT code projects the states on free atoms' orbitals, made orthogonal by Löwdin's method, and our own script averages over energy, so counts and shares are approximate.", "A shell's centre is the mean energy of the middle 80% of its filled states, over all its element's atoms, and its marks are the means around their 10% and 90% points. Its count includes its share of the bonds, so a formally empty shell has one too.", "Energies are from the valence-band top, and states are counted down to −12 eV. A shell may have gaps between its marks, so its centre is a mean and needn't be a level. Weight in a distant band can pull a mark far out, and the centre too.", "The shares of the highest filled and the lowest empty state are means over any states that are degenerate with them. Those within 0.3 eV can differ, since a flatter band nearby can outweigh that state.", "The rest of the states lies in shells that aren't named, such as most elements' outer s, or in no orbital, as between the atoms. Most metals' empty p shells aren't projected on, so their neighbours' counts and shares take in part of that weight.", "These states are calculated without spin–orbit coupling, which would split Os 5d.", "The remaining notes are on the crystal's structure and ground state.", "The gap in r²SCAN is typically 20 to 30% too narrow, by our tests.", "With spin–orbit coupling a gap in r²SCAN is usually too narrow, so it needn't be nearer the real one than the gap without."], "values": {"filled_shells": {"Os 5d": {"electrons_per_atom": 7.6, "centre_eV": -1.46, "lower_mark_eV": -4.7, "upper_mark_eV": -0.1}, "H 1s": {"electrons_per_atom": 1.4, "centre_eV": -3.38, "lower_mark_eV": -6.5, "upper_mark_eV": -1.1}}, "shares_within_0.3_eV_of_the_valence_band_top_percent": {"Os 5d": 88, "H 1s": 8, "the rest": 3}, "shares_within_0.3_eV_of_the_conduction_band_bottom_percent": {"Os 5d": 35, "H 1s": 33, "the rest": 33}, "shares_of_the_highest_filled_state_percent": {"Os 5d": 94, "H 1s": 4, "the rest": 2}, "shares_of_the_lowest_empty_state_percent": {"Os 5d": 40, "H 1s": 34, "the rest": 25}}, "structure": {"cell": {"a": 4.696, "c": 18.359}, "sites": [["Li", "2c", "1/3", "2/3", 0.25], ["Mg", "4e", 0, 0, 0.1493], ["Mg", "4f", "1/3", "2/3", 0.5525], ["Os", "4f", "1/3", "2/3", 0.1046], ["H", "2b", 0, 0, 0.25], ["H", "12k", 0.1648, 0.3296, 0.0514], ["H", "12k", 0.4992, 0.9984, 0.1604]], "relaxed_in": "r²SCAN", "starting_structure": "a calculated one from the Materials Project"}, "ground_state": {"method": "r²SCAN", "program": "our DFT code", "energy_above_hull_meV_per_atom": 0, "magnetic_order": "none"}, "run_times": {"this_property": ["Our DFT code, r²SCAN single point with density of states (40 atoms, 108 k-points, 588-point k-mesh for the density of states): 17 s on 16 vCPUs (AMD EPYC)."]}}